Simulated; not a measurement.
{"formula": "CaSe", "space_group": "Fm-3m", "property": "an insulator's quasiparticle gap, as photoemission measures it", "method": {"name": "G₀W₀, starting from the crystal as relaxed in r²SCAN+rVV10", "program": "dft", "settings": {"start": "HSE06"}, "as_run": ["G₀W₀ from HSE06, by the DFT code, on the structure that r²SCAN+rVV10 relaxed in the DFT code, with the screening's full dependence on frequency and without spin–orbit coupling or phonons."], "by_quantity": ["band gap, least direct gap: G₀W₀ from HSE06"], "in_general": "One step of many-body perturbation theory corrects a starting functional's band edges for screened exchange and correlation. Excitons, phonons and spin–orbit coupling, which usually lower absorption edges, are left out. Started from r²SCAN it averaged 0.1 eV above 24 simple solids' measured gaps, and started from HSE06 0.3, scattering by 0.2. From r²SCAN, shallow filled d levels left gaps too narrow, by 1.4 eV in CuCl and 0.5 in ZnO, probably partly because our basis is incomplete. The DFT code calculates the quasiparticle levels. Our own scripts extrapolate them in plane waves and k-points, interpolate the corrections onto the crystal's denser bands, and for heavy atoms may estimate spin–orbit coupling from its effect in r²SCAN."}, "notes": ["G₀W₀ from HSE06, by the DFT code, on the structure that r²SCAN+rVV10 relaxed in the DFT code, with the screening's full dependence on frequency and without spin–orbit coupling or phonons."], "structure": {"cell": {"a": 5.909}, "sites": [["Ca", "4a", 0, 0, 0], ["Se", "4b", 0.5, 0.5, 0.5]], "relaxed_in": "r²SCAN+rVV10", "starting_structure": "a measured one from the Crystallography Open Database"}, "values": {"band_gap_by_G₀W₀_from_HSE06_in_eV": 4.15, "least_direct_gap_by_G₀W₀_from_HSE06_in_eV": 5.18, "excess_of_the_least_direct_gap_over_the_band_gap_by_G₀W₀_from_HSE06_in_eV": 1.03}, "notes_on_the_results": {"notes": ["Band gap by G₀W₀: 4.15 eV, indirect, from Γ to X. The least direct gap is 5.18 eV, at Γ.", "In HSE06, G₀W₀'s two edge states lie 2.96 eV apart. With bare exact exchange in place of HSE06's exchange and correlation they would lie 9.1 eV apart, so screening takes back 5.0 eV. The quasiparticles' weights Z are 0.80 at the top and 0.83 at the bottom.", "Convergence: 128 k-points, with the screening and the empty bands cut off at 100 eV, give an unconverged 3.91 eV. Extrapolating the mesh, from 64 and 128 points, changes that by +0.02 eV. Extrapolating the basis, by runs with harder PAW files and cutoffs of up to 600 eV on a coarser mesh, changes it by +0.22 eV. The numerical error is about ±0.06 eV, mostly from the basis.", "Spin–orbit coupling narrows r²SCAN's gap by 0.13 eV."], "on_the_method": {"caveats": ["The numerical error is about ±0.06 eV, mostly from the basis."], "uncertainty_of_the_calculation": {"band gap": "0.06 eV"}}}, "run_times": {"this_calculation": ["G₀W₀@HSE06 quasiparticle energies with their ground state, 2 runs (2 atoms, 130 bands, 100 eV screening cutoff): 24 s (4×4×4 k-mesh) and 45 s (128 k-points) on 4 vCPUs (Intel Xeon).", "G₀W₀@HSE06 quasiparticle energies with their ground state (2 atoms, 2×2×2 k-mesh, 130 bands, 100 eV screening cutoff): 7 s on 4 vCPUs (Intel Xeon).", "G₀W₀@HSE06 quasiparticle energies with their ground state, 3 runs (2 atoms, 2×2×2 k-mesh): from 9 s (504 bands, 260 eV screening cutoff) to 17 s (1,734 bands, 600 eV screening cutoff) on 16 vCPUs (Intel Xeon), summing to 36 s.", "r²SCAN single point, 2 runs (2 atoms): 1 s (6×6×6 k-mesh) and 1 s (9×9×9 k-mesh) on 4 vCPUs (Intel Xeon 6975P-C).", "r²SCAN single point with band energies, 2 runs (2 atoms, 6×6×6 k-mesh): 1 s (bands at 46 k-points) and 1 s (bands at 6 k-points) on 4 vCPUs.", "r²SCAN+SOC single point with band energies (2 atoms, 6×6×6 k-mesh, with a search for the band edges over many further k-points): 8 s on 4 vCPUs (Intel Xeon).", "Together these used 15 vCPU-minutes."]}}